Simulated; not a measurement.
{"formula": "Sc6VBi2", "space_group": "P-62m", "property": "orbital make-up of the electronic states", "method": {"name": "r²SCAN, with Löwdin's projections of the states", "program": "our DFT code", "known_error": "In our tests on 61 crystals, our DFT code and VASP agreed within 0.05 eV on a centre and 1 point on a share nine times in ten, but another choice of orbitals often changes a share by 10 to 60% of itself, and typically moves a centre by 0.1 eV, or by 0.3 for an early metal's d and 0.7 for a metal's p."}, "notes": ["Our DFT code projects the states on free atoms' orbitals, made orthogonal by Löwdin's method, and our own script averages over energy, so counts and shares are approximate.", "A shell's centre is the mean energy of the middle 80% of its filled states, over all its element's atoms, and its marks are the means around their 10% and 90% points. Its count includes its share of the bonds, so a formally empty shell has one too.", "Energies are from the Fermi level, and states are counted down to −17 eV. A shell may have gaps between its marks, so its centre is a mean and needn't be a level. Weight in a distant band can pull a mark far out, and the centre too.", "Densities of states are of both spins, and are converged to about 5%, except beside narrow peaks and in dips. Those at the Fermi level are averaged over about 0.1 eV, so beside a steep edge they take in its tail.", "The rest of the states lies in shells that aren't named, such as most elements' outer s, or in no orbital, as between the atoms. Most metals' empty p shells aren't projected on, so their neighbours' counts and shares take in part of that weight.", "The d shell of Sc is wide enough to take in part of the neighbours' states, so its weight in the filled states and at the Fermi level can be too high.", "These states are calculated without spin–orbit coupling, which would split Bi 6p.", "The remaining notes are on the crystal's structure and ground state.", "r²SCAN can give a metal moments that are too large, or that the real one lacks, and can choose the wrong order."], "structure": {"cell": {"a": 7.791, "c": 4.088}, "sites": [["Sc", "3f", 0.3969, 0, 0], ["Sc", "3g", 0.7618, 0, 0.5], ["V", "1a", 0, 0, 0], ["Bi", "2d", "1/3", "2/3", 0.5]], "relaxed_in": "r²SCAN", "starting_structure": "a calculated one from the Alexandria database"}, "values": {"filled_shells": {"Sc 3d": {"electrons_per_atom": 1.8, "centre_eV": -1.22, "lower_mark_eV": -3.5, "upper_mark_eV": -0.2}, "V 3d": {"electrons_per_atom": 4.0, "centre_eV": -1.11, "lower_mark_eV": -1.5, "upper_mark_eV": -0.5}, "Bi 6s": {"electrons_per_atom": 1.7, "centre_eV": -11.47, "lower_mark_eV": -11.8, "upper_mark_eV": -9.8}, "Bi 6p": {"electrons_per_atom": 4.1, "centre_eV": -3.08, "lower_mark_eV": -4.5, "upper_mark_eV": -1.3}}, "states_at_the_fermi_level_per_eV_per_atom": 0.6, "mean_states_per_eV_per_atom_in_ranges_from_the_fermi_level": {"−1.5 to 0 eV": 1.12, "−0.3 to 0 eV": 0.72, "0 to 0.3 eV": 0.56, "0 to 1.5 eV": 1.01}, "shares_at_the_fermi_level_percent": {"Sc 3d": 77, "V 3d": 11, "Bi 6p": 2, "the rest": 9}, "states_at_the_fermi_level_per_eV_per_atom_of_its_element": {"Sc 3d": 0.7, "V 3d": 0.59, "Bi 6s": 0.006, "Bi 6p": 0.057}}, "ground_state": {"method": "r²SCAN", "program": "our DFT code", "energy_above_hull_meV_per_atom": 14, "magnetic_order": "ferrimagnetic"}, "notes_on_the_results": {"notes": ["Within 1.5 eV of the Fermi level the density of states, per eV and atom and averaged over about 0.1 eV, is highest (1.99) at −1.05 eV. It stays above half of that from −1.43 to −0.78 eV. Within 1.5 eV of the Fermi level it is lowest (0.43) at +0.30 eV."]}, "run_times": {"this_property": ["Our DFT code, r²SCAN single point with density of states (9 atoms, 324 k-points, 1,600-point k-mesh for the density of states, spin-polarised): 67 s on 16 vCPUs (AMD EPYC)."]}}